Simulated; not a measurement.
{"formula": "In2Ta3Cl9", "space_group": "C2/m", "property": "point defect", "of": {"defect": "S on Cl's site", "site": ["Cl", "4g", 0, 0.2686, 0]}, "method": {"name": "r²SCAN+rVV10 supercell at one k-point, searched from several starting structures in PBEsol, corrected for its size, and set against HSE06's band edges", "program": "VASP 6.6.1, with our DFT code for the band edges and the permittivity, and pydefect 0.10.1 for the correction", "known_error": "Twenty-four acceptors' levels were 0.26 eV from measured ones on average, and mostly too deep; formation energies were 0.5 eV off for Schottky and Frenkel pairs, nearly all in halides, and a like calculation of neutral oxygen vacancies was 0.8 eV off."}, "notes": ["Only the nearest neighbours are listed, so longer bonds may be left out.", "The remaining notes are on the crystal's structure and ground state.", "The gap of a halide in r²SCAN+rVV10 is typically 25 to 35% too narrow, by our tests.", "With spin–orbit coupling a gap in r²SCAN+rVV10 is usually too narrow, so it needn't be nearer the real one than the gap without."], "caution": "Some of these results are doubtful; see the notes after them.", "values": {"host_band_gap_eV": 1.67, "stable_charges": [0, -1], "further_charges_may_be_stable": true, "transition_levels": [{"charges": "0/-1", "above_valence_band_eV": null, "below_conduction_band_eV": null}], "formation_energy_with_fermi_level_at_valence_band_top_eV": {"0": null, "-1": 0.74}, "formation_energy_with_fermi_level_in_mid_gap_eV": -0.09, "growth_for_these_energies": {"favours_the_defect": "most", "chemical_potentials_from_elements_at_0_K_eV": {"S": -1.55, "Cl": -1.9}, "in_equilibrium_with": ["solid In₇Cl₉ from the Materials Project", "solid InTa₆Cl₁₈ (structure by analogy)", "solid InTaS₂ from the Materials Project"]}}, "structure": {"cell": {"a": 11.067, "b": 14.834, "c": 9.483, "beta": 117.2}, "sites": [["In", "8j", 0.1007, 0.1477, 0.34], ["Ta", "4i", 0.3992, 0, 0.1345], ["Ta", "8j", 0.1274, 0.4035, 0.1417], ["Cl", "4g", 0, 0.2686, 0], ["Cl", "4i", 0.1908, 0, 0.6609], ["Cl", "4i", 0.2698, 0, 0.3022], ["Cl", "8j", 0.033, 0.3838, 0.3294], ["Cl", "8j", 0.2096, 0.2218, 0.6745], ["Cl", "8j", 0.2288, 0.1163, 0.9908]], "relaxed_in": "r²SCAN+rVV10", "starting_structure": "a calculated one from the Materials Project"}, "ground_state": {"method": "r²SCAN+rVV10", "program": "our DFT code", "energy_above_hull_meV_per_atom": 0, "magnetic_order": "none"}, "notes_on_the_results": {"notes": ["Charges from +1 to −1 were calculated, in a supercell of 56 atoms whose images lie 11.1 Å apart. There, at one mean-value k-point, away from Γ, VASP relaxed ten defect structures with PBEsol, and then, with r²SCAN+rVV10, the best at each charge that the defect held. A relaxation stops, often at its first step in the second functional, once it is predicted to gain under 4 meV more in the first or 8 meV in the second, and that gain is counted. One that runs out of steps may have up to 50 meV left. The size correction (after Kumagai and Oba) uses a static permittivity of 9.7 to 12.4 by axis. Of three sites it is on the one that is lowest at a charge of −1, by 0.22 and 1.04 eV in PBEsol. Its other charges were started only there, and on another site its levels may differ. Of the six sites that Cl has, only three were calculated.", "Aligned by the mean electrostatic potential, HSE06's valence-band top lies 0.12 eV below r²SCAN+rVV10's, and its conduction-band bottom 0.27 eV above r²SCAN+rVV10's, whose gap is 1.28 eV with the supercell's settings. These values leave out spin–orbit coupling, which narrows the ground state's gap by 0.12 eV. Unless it is said below, a deep level stays put while those edges move, so its depth changes by that edge's shift.", "The level (0/−1) isn't settled: at a charge of 0, the search for a trapped hole found only one that has at most a quarter of its orbital on any one atom, and whose depth this method can't give. It isn't known whether the defect can turn positive.", "At a charge of −1, it has 2 Ta at 2.42 Å, where Cl had 2 Ta at 2.46 Å.", "These further numbers aren't settled. A state at a charge of 0 isn't counted, since a carrier might trap itself more deeply. If it is counted, then by r²SCAN+rVV10's own states, at +1, 0 and −1, (0/−1) lies 0.33 eV above the valence-band top. A carrier in a wide orbital is counted from its band edge there, and moves with it from r²SCAN to HSE06. The energy of a hole in a wide orbital depends on the cell. At its one k-point, the perfect crystal's highest filled level lies 0.10 eV below the valence-band top. At a charge of 0 the search for a trapped hole found one that is bound by 0.76 eV, but only 14% of it lies on its leading atom. The distortion that traps the hole costs 0.32 eV, so that its light would peak at 0.59 eV.", "These numbers aren't settled, and are only for information. With the Fermi level at the valence-band top, the formation energy came out at 0.59 eV or less at a charge of 0. A bound isn't a run's energy, but that of the next charge with a weakly bound carrier added.", "Cl₂ is taken as no richer than at 1000 K and 1 bar, and all else is at 0 K. With the Fermi level less than 0.93 eV below the conduction-band bottom its energy is below zero, so it would form until it had pushed the Fermi level back."]}, "run_times": {"this_property": ["Our DFT code, r²SCAN single point (28 atoms, 16 k-points): 22 s on 4 vCPUs (AMD EPYC).", "Our DFT code, r²SCAN single point (28 atoms, 60 k-points): 17 s on 16 vCPUs (AMD EPYC).", "Our DFT code, r²SCAN single point with band energies, 2 runs (28 atoms, 16 k-points): 15 s (bands at 15 k-points) and 21 s (bands at 45 k-points) on 16 vCPUs (AMD EPYC).", "Our DFT code, HSE06 single point with band energies (28 atoms, 3×3×3 k-mesh, bands at 3 k-points): 4.2 min on 32 vCPUs (AMD EPYC).", "Our DFT code, r²SCAN single point with band energies (28 atoms, 36 k-points, bands at 4 k-points): 8 s on 16 vCPUs (AMD EPYC).", "Our DFT code, r²SCAN DFPT Γ-point phonons, permittivity and Born charges with their ground state (28 atoms, 36 k-points, further k-points of its own for the field's response): 3.1 min on 16 vCPUs (AMD EPYC).", "pydefect, finite-size charge corrections, 29 runs: 2 to 4 s each on 4 vCPUs (AMD EPYC), summing to 86 s.", "Its runs, timed or not, include those on the perfect crystal, and any on an element, but not those behind its hull of competing phases."]}}